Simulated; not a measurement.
{"formula": "Y12Co5Al", "space_group": "Immm", "property": "magnetic moments under pressure", "method": {"name": "r²SCAN, from cells of slightly less and more volume with the shape and atoms relaxed, at 0 K", "program": "dft", "known_error": "In our tests of r²SCAN on three strongly magnetic metals, the net moment's fall with pressure was within 12% of the measured one in two of them, but three times too small in YFe₂, and in 29 crystals whose d ln m/d ln V was 1 or more, another meta-GGA found no magnetic order in half, and typically differed by a factor of two in the rest."}, "notes": ["The remaining notes are on the crystal's structure and ground state.", "r²SCAN can give a metal moments that are too large, or that the real one lacks, and can choose the wrong order."], "structure": {"cell": {"a": 9.521, "b": 9.422, "c": 9.897}, "sites": [["Y", "8l", 0, 0.2994, 0.3172], ["Y", "8m", 0.195, 0, 0.2172], ["Y", "8n", 0.1833, 0.2872, 0], ["Co", "2a", 0, 0, 0], ["Co", "4e", 0.3819, 0, 0], ["Co", "4j", 0.5, 0, 0.3912], ["Al", "2c", 0.5, 0.5, 0]], "relaxed_in": "r²SCAN", "starting_structure": "a calculated one from the Alexandria database"}, "values": {"log_moment_slope_with_log_volume": 2.01, "hydrostatic_bulk_modulus_GPa": 55.4}, "ground_state": {"method": "r²SCAN", "program": "dft", "energy_above_hull_meV_per_atom": 0, "magnetic_order": "antiferromagnetic"}, "notes_on_the_results": {"notes": ["With 2% less and more volume (steps of 0.02 in ln V), and the shape and atoms relaxed, in the same magnetic order, the pressure changes by +1.15 and −1.07 GPa, which is a bulk modulus of 55.4 GPa. Each 1% of volume changes a by 0.37%, b by 0.33% and c by 0.31%.", "The integral of the spin density's size, which is 0.61 μB per atom, changes by −4.16% when squeezed and by +3.88% when stretched, so d ln m/d ln V is 2.01."]}, "run_times": {"this_property": ["r²SCAN relaxation in a fixed cell, 8 runs (36 atoms, 120 k-points, spin-polarised): from 2.3 min (2 steps) to 5.3 min (4 steps) on 16 vCPUs (Intel Xeon), summing to 30 min."]}}